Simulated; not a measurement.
{"formula": "P", "space_group": "Pm", "property": "large polarons", "method": {"name": "r²SCAN+rVV10, by Fröhlich's model and Feynman's solution of it, from the band masses, the Born charges and the vibrations at Γ, with the response to a field in r²SCAN", "program": "dft", "known_error": "In our tests on six simple semiconductors and halides, the electrons' coupling lay within 20% of the value that follows from measurements in five (listed by Devreese, arXiv:cond-mat/0004497) and was half of it in CuCl (whose measured phonon we took from memory), and holes, edges of d or f bands and compounds of Pb, Bi or Po weren't tested."}, "notes": ["Masses are in electron masses, at the polar phonons' energy from each band edge, and α is the Fröhlich coupling. The model leaves out short-range forces, which can trap a carrier whatever its α.", "Here k is in the reciprocal vectors of the cell that is given.", "The remaining notes are on the crystal's structure and ground state.", "The gap in r²SCAN+rVV10 is typically 20 to 30% too narrow, by our tests."], "caution": "Some of these results are doubtful; see the notes after them.", "structure": {"cell": {"a": 5.585, "b": 7.289, "c": 6.255, "beta": 104.17}, "sites": [["P", "1a", 0, 0, 0], ["P", "1a", 0.3861, 0, 0.208], ["P", "2c", 0.0705, 0.2347, 0.7938], ["P", "2c", 0.4468, 0.1546, 0.7661], ["P", "2c", 0.4698, 0.2365, 0.4317], ["P", "2c", 0.8625, 0.1571, 0.4599]], "relaxed_in": "r²SCAN+rVV10", "starting_structure": "a calculated one from the Alexandria database"}, "values": {"electron_frohlich_coupling": 0.04, "electron_polaron_binding_meV": 1.4, "electron_polaron_mass_m_e": 0.68, "hole_frohlich_coupling": 0.036, "hole_polaron_binding_meV": 1.3, "hole_polaron_mass_m_e": 0.67, "mean_longitudinal_polar_phonon_meV": 35}, "ground_state": {"method": "r²SCAN+rVV10", "program": "dft", "energy_above_hull_meV_per_atom": 98, "magnetic_order": "none"}, "notes_on_the_results": {"notes": ["ε∞ is 7.81 and ε₀ is 7.92, and 1/ε∞ − 1/ε₀, as a mean over directions, is 0.00178. The longitudinal polar modes that screen most lie between 27 and 53 meV.", "Electrons, at a point near k = (0.42, 0.04, −0.38): the conductivity mass is 0.67, and α uses ⟨√m⟩² = 1.1. Summed over the polar modes, α is 0.04, and with a mean phonon of 35 meV the length √(ħ/2mω) is 10.1 Å. The polaron is bound by 1.4 meV, and its mass is 0.68. With the band's anisotropy, the coupling is taken to add to the polaron's mass as α = 0.05 would in a round band. By direction and band, the masses run from about 0.26 to 4.5 or more, so one mass stands for them only roughly. Another valley at a point near k = (0.36, 0.5, −0.57), 0.05 eV further from the gap, is left out.", "Holes, at the zone-boundary point k = (0, 0.5, 0): the conductivity mass is 0.66, and α uses ⟨√m⟩² = 1.1. Summed over the polar modes, α is 0.04, and with a mean phonon of 35 meV the length √(ħ/2mω) is 10.0 Å. The polaron is bound by 1.3 meV, and its mass is 0.67. With the band's anisotropy, the coupling is taken to add to the polaron's mass as α = 0.06 would in a round band. By direction and band, the masses run from about 0.24 to 7.5 or more, so one mass stands for them only roughly.", "In this method a strain lowers the structure's energy, so it is mechanically unstable, and these values are for it undistorted.", "With so narrow a calculated gap, ε∞ and a light band's mass can be far off, and the polarons' values with them.", "The remaining notes are on the crystal's structure and ground state.", "The crystal lies 98 meV per atom above another structure of this formula, in space group P2/c."]}, "run_times": {"this_property": ["r²SCAN+rVV10 finite-difference Γ-point phonons with their ground state (10 atoms, 60 k-points): 55 s on 16 vCPUs (AMD EPYC).", "r²SCAN DFPT permittivity and Born charges with their ground state (10 atoms, 60 k-points, 150-point k-mesh for the density and further k-points of its own for the field's response): 70 s on 16 vCPUs (Intel Xeon).", "r²SCAN+rVV10 single point with band energies, 2 runs (10 atoms, 40 k-points): 4 s (bands at 105 k-points) and 8 s (bands at 393 k-points) on 16 vCPUs (AMD EPYC).", "r²SCAN+rVV10 single point with band energies, 4 runs (10 atoms, 40 k-points): from 5 s (bands at 1 k-point) to 10 s (bands at 35 k-points) on 4 vCPUs (AMD EPYC), summing to 29 s.", "Together these used 38 vCPU-minutes."]}}